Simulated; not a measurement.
{"formula": "CsLi2BS3", "space_group": "Pnma", "property": "refractive index and optical absorption", "method": {"name": "r²SCAN by independent particles, moved to HSE06's gap, without excitons, local fields, phonons or spin–orbit coupling", "program": "dft", "known_error": "In our tests on 54 crystals with direct gaps over 1.2 eV, it missed the refractive index measured below the gap by 3% on average, while Abbe numbers were about a quarter too high, and absorption near the edge was often only half the measured."}, "notes": ["Local fields, which are strong in a molecule or a molecular ion, would lower the index most along its bonds, and can halve the birefringence.", "Coordinates of k are in the reciprocal axes of the conventional cell.", "The remaining notes are on the crystal's structure and ground state.", "The gap in r²SCAN is typically 20 to 30% too narrow, by our tests."], "structure": {"cell": {"a": 10.023, "b": 8.005, "c": 8.074}, "sites": [["Cs", "4c", 0.0053, 0.25, 0.0578], ["Li", "8d", 0.1319, 0.038, 0.5356], ["B", "4c", 0.3316, 0.25, 0.846], ["S", "4c", 0.4596, 0.25, 0.0106], ["S", "8d", 0.23, 0.549, 0.2749]], "relaxed_in": "r²SCAN", "starting_structure": "a measured one from the Crystallography Open Database"}, "values": {"refractive_index_at_long_wavelengths": 1.91, "electronic_permittivity": 3.64, "refractive_index_at_589_nm": 1.96, "refractive_index_at_589_nm_by_polarisation": {"along a": 1.92, "along b": 2.05, "along c": 1.92}, "birefringence_at_long_wavelengths": 0.114, "birefringence_at_589_nm": 0.134, "abbe_number": 22, "onset_of_direct_absorption_at_1_per_μm_eV": 4.36, "onset_above_band_gap_eV": 0.22, "onset_of_direct_absorption_at_10_per_μm_eV": 4.64, "direct_absorption_at_589_nm_per_μm": 0, "efficiency_of_an_ideal_solar_cell_0.5_μm_thick_by_direct_absorption_percent": 0.0}, "ground_state": {"method": "r²SCAN", "program": "dft", "energy_above_hull_meV_per_atom": 0, "magnetic_order": "none"}, "notes_on_the_results": {"notes": ["Every transition is moved up by 0.63 eV, which makes the least direct gap 4.23 eV, as in HSE06. The band gap in HSE06 is 4.15 eV, and without phonons nothing is absorbed between the two.", "The transition across r²SCAN's least direct gap, at a point near k = (0, 0, 0.25), is weak: its Kane energy 2|p|²/m is 0.06 eV, as a mean over polarisations (0.00 along a, 0.17 along b and 0.00 along c). The first transition at that point whose mean Kane energy is 1 eV or more lies 0.51 eV higher.", "Some polarisation reaches 1 per μm at 4.32 eV, and at 4.60 eV all of them do, a spread of 0.29 eV. By axis, it is first reached at 4.60 eV along a, 4.32 eV along b and 4.51 eV along c.", "Up to 11 eV, the mean ε₂, smoothed, has peaks of 4.2 at 5.2 eV and 6.1 at 9.8 eV.", "The onsets share the error of HSE06's gap. In our tests on crystals other than halides to which it gave 4 to 6 eV, HSE06 missed 14 measured band gaps by 0.4 eV on average, nearly always too narrow, and 28 edges of absorption by as much, either way."]}, "run_times": {"this_property": ["HSE06 single point with band energies (28 atoms, 8 k-points, bands at 6 k-points): 35 s on 16 vCPUs (AMD EPYC).", "r²SCAN single point with independent-particle optics, 2 runs (28 atoms, 36 k-points): 35 s (1 k-point for the optics, 61 empty bands) and 12 min (120 empty bands) on 4 vCPUs (AMD EPYC).", "Together these used 58 vCPU-minutes."]}}